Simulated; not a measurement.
{"subject": "A step of wet etching: the Ti–O bond of Ti(OH)₃–OTi(OH)₃, attacked in water by water, with 3 further water molecules", "context": "The cluster is a free molecule that stands for one site of TiO₂, with no lattice to hold it. A metal starts with at most four neighbours here, fewer than it has in many solids, and so may react far more easily than its film. Its levels include its uptake of water, which is taken to be fast, so they aren't like for like with a nonmetal's. It can take up only the case's own few waters, which it shares with any second metal, so it may still have too few. The etchant is met in rinses and every aqueous bath. Clusters and etchants are crossed systematically, so this needn't be a workable etch, and one step's rate isn't a film's etch rate.", "cluster_smiles": "[OH][Ti]([OH])([OH])[O:2][Ti:1]([OH])([OH])[OH]", "etchant_smiles": "[OH2:3]", "numbered_atoms": "1 is the centre, 2 leaves it, and 3 or an atom like it attacks. Protons on N, O, S and halogens are free to move, so the names are of the starting forms.", "total_charge": 0, "method": {"search": "A learned potential (OrbMol-v2), with a correction for the solvent that we fitted to DFT, searched at random for the complexes, intermediates and saddles, with protons passing directly or by way of the other molecules. It kept only paths on which the named etchant breaks the named bond, though a water may bind the centre too, and which leave the cluster's other bonds whole. So an attack by another of the molecules, on another bond or on a capping group may be faster. It also left out structures with a further bridge to a metal, which can be much lower. Most of that search ran on a quicker network that we taught to copy the potential, which then refined the lowest. A second search tried more of the waters on each metal, and other ways of sharing them and their protons, at the minima and saddles of the likelier paths, and a third did so again at those that then seemed to decide the barrier. DFT converged those that seemed clearly lower, and ωB97M-V chose among them. B3LYP-D4 binds each of a metal's ligands about 10 kJ/mol more weakly than ωB97M-V. That, and its liking for H₃O⁺, were then allowed for in choosing those forms, the paths and the side wells. All structures are closed shells, so no path by way of radicals, or of the solid's own electrons and holes, was searched.", "structures_and_vibrations": "B3LYP-D4 in PySCF, in a C-PCM continuum of water with SMD's radii (but at least 2 Å for metals), then converged the lowest candidates, followed each saddle downhill to both its ends by relaxations in short steps, and gave the vibrations, by differences of its forces. Its basis is def2-SVP on H to F, and def2-TZVP on heavier atoms without the main groups' f functions, with diffuse functions on N, chalcogens and halogens. Every structure, vibration and energy here is from DFT or beyond. ", "energies": "Final energies are single points by PySCF, in the def2-TZVPD basis with density fitting, in SMD's continuum of water at 25 °C, with SMD18's radii for Br and I and at least 2 Å for each metal. Elements past Kr have def2's scalar-relativistic core potentials, and there is no other relativity, no spin–orbit coupling and no counterpoise correction. The second continuum is C-PCM, with 1.2 times the van der Waals radii (1.32 Å for H, and at least 2.4 Å for metals) and no surface tensions. The values in a vacuum are on the same structures. There most ions with two or more negative charges don't bind their last electrons, which only the basis holds in. CCSD(T) is a composite estimate of its basis limit in a vacuum, with ωB97M-V's solvation energy added: Hartree–Fock in quadruple zeta, MP2's correlation extrapolated from triple and quadruple zeta (both by PySCF), and Psi4's DLPNO-CCSD(T) less its local MP2 in triple zeta, with its normal cut-offs, but for a tight one on pairs and looser ones on triples. The bases are jun-cc-pV(n+d)Z for H, B to F and Al to Cl, cc-pwCVnZ for the d block, and aug-cc-pwCVnZ less its highest diffuse shell for the heavier p block, with core potentials from Cu on. The d block's outer cores and the heavier p block's d shells are correlated, and other cores are frozen. On 14 small reactions of ours, the local approximation was 0.014 eV (0.6% of their mean size) from canonical CCSD(T) on average, and at most 0.04 eV (3%), and bound every complex a little too weakly.", "charges_and_bond_orders": "Charges, Wiberg's bond orders (both in intrinsic atomic orbitals) and frontier levels are ωB97M-V's in SMD. Atoms are numbered by their lines in that point's own structure, and angles are in degrees.", "free_energies": "A free energy adds to each method's energy the zero-point and thermal terms of a rigid rotor and harmonic oscillator, with Grimme's free-rotor entropy for soft modes, at 1 mol/L. Each state is the lowest arrangement that was found for it, with no symmetry number or entropy of conformers, so values are for one bond. Changes of conformer and of hydrogen bonds, the moves of protons away from an intermediate's centre or within the reactants' and products' complexes, and a metal's uptake of water are all taken to be fast.", "barriers_and_rates": "The barrier is the largest rise in free energy along the path, from the separate reactants, their complex, or any intermediate that is reached before that rise's top. B3LYP-D4, with estimated thermal terms, judges which minima off the path are so reached. But where such a minimum seemed deep enough to raise the barrier, and its way in lay within about 30 kJ/mol of that top, ωB97M-V at 25 °C settles it for all methods. Every method's barrier is along the path that is lowest by ωB97M-V, which needn't be its own lowest. Rates are Eyring's, with no tunnelling or recrossing. The continuum is that of pure water at 25 °C at every temperature, which is a rough stand-in for a hot or concentrated bath, and its own entropy is counted in the energy. Bringing molecules together costs a gas's entropy here, so a barrier from the separate reactants probably grows too fast with temperature, by roughly 15 kJ/mol in 100 K, and these rates give no reliable activation energy."}, "known_errors": "These calculations missed their check against measurements, in every method. On 31 measured rates of molecules in water, ωB97M-V's barriers are 13 kJ/mol (17%) off on average, which is over a hundredfold in rate. It orders 49 of 53 clearly different pairs of molecules' rates rightly, but its differences are about as far off as the measured ones are large. Against 19 etch rates of Si, Ge and their compounds, each taken as one site's barrier, it's 27 kJ/mol (30%) off, and orders only 16 of 21 clear pairs rightly, so it doesn't predict selectivities. Its 22 activation energies are 30 kJ/mol (51%) too low on average. No molecule tested an oxidation, fluoride's attack on Si, or any bond of Si or Ge but Si–O, and nothing tested HfO₂, ZrO₂, a low-k film or any III–V compound but AlN. For metals, ωB97M-V's barriers are 15 kJ/mol (29%) too low on average for eight exchanges on dissolved Al and Ga. Against nine etch rates of metals' oxides they are 44 (54%) too low, and order only 8 of 14 clear pairs rightly. In our own tests, three new searches in place of the one, with an earlier and less thorough way of following them up, moved 102 barriers by 4 kJ/mol (6%) on average, 13 of them by over 10, and by at most 26. Converging and vibrating the structures again in a triple-zeta basis on every atom moved 21 smaller cases' barriers by 1.2 kJ/mol (1.4%) on average, and by at most 4. The forces leave out the grid's response. Adding it, on a finer grid, moved 34 structures' free energies by 0.3 kJ/mol on average (0.4% of a typical barrier), and by at most 3.", "separate_reactants": {"about": "The zero of every level is the cluster alone at 1 mol/L, and the etchant together with its waters at 13.8 mol/L, which is pure water's 55.3 shared among such clusters, each in the continuum. Its metal has taken up no more water there, so the other levels include any that it then binds.", "cluster": {"centre": "Ti6", "centre's_charge": 1.53, "centre's_neighbours": [{"atoms": "Ti6–O5", "group": "O(Ti), which leaves", "length_ang": 1.803, "bond_order": 0.99, "charge": -0.75, "hydrogen_bonds_accepted": 0}, {"atoms": "Ti6–O7", "group": "OH", "length_ang": 1.813, "bond_order": 0.99, "charge": -0.79, "hydrogen_bonds_accepted": 0, "angle_from_the_leaving_atom": 113}, {"atoms": "Ti6–O8", "group": "OH", "length_ang": 1.843, "bond_order": 0.87, "charge": -0.8, "hydrogen_bonds_accepted": 1, "angle_from_the_leaving_atom": 102}, {"atoms": "Ti6–O9", "group": "OH", "length_ang": 1.822, "bond_order": 0.96, "charge": -0.8, "hydrogen_bonds_accepted": 0, "angle_from_the_leaving_atom": 112}], "highest_filled_eV": -11.124, "lowest_empty_eV": 0.459}, "etchant_with_its_waters": {"molecules": "4 H₂O", "highest_filled_eV": -11.552}}, "mechanism": "hydrolysis, in which the metal's uptake of water isn't counted as a step of its own", "lowest_path_found": [{"point": "the reactants' complex", "molecules": "Ti₂H₁₂O₁₀ + H₂O", "free_energy_at_25_C_kJ_per_mol": {"ωB97M-V": -4.2, "PBE0-D3(BJ)": 9.0, "r²SCAN-D4": -9.6, "LC-ωPBE-D3(BJ)": 4.2, "ωB97M-V in C-PCM": -14.8}, "energy_without_thermal_terms_by_ωB97M-V_kJ_per_mol": -74.2, "centre": "Ti6", "centre's_charge": 1.48, "centre's_neighbours": [{"atoms": "Ti6–O5", "group": "O(Ti), which leaves", "length_ang": 1.916, "bond_order": 0.7, "charge": -0.75, "hydrogen_bonds_accepted": 0}, {"atoms": "Ti6–O7", "group": "OH", "length_ang": 1.843, "bond_order": 0.96, "charge": -0.79, "hydrogen_bonds_accepted": 0, "angle_from_the_leaving_atom": 97}, {"atoms": "Ti6–O8", "group": "OH", "length_ang": 1.854, "bond_order": 0.93, "charge": -0.8, "hydrogen_bonds_accepted": 0, "angle_from_the_leaving_atom": 162}, {"atoms": "Ti6–O9", "group": "OH₂", "length_ang": 2.309, "bond_order": 0.22, "charge": -0.74, "hydrogen_bonds_accepted": 0, "angle_from_the_leaving_atom": 83}, {"atoms": "Ti6–O10", "group": "OH", "length_ang": 1.902, "bond_order": 0.76, "charge": -0.81, "hydrogen_bonds_accepted": 1, "angle_from_the_leaving_atom": 91}, {"atoms": "Ti6–O11", "group": "OH₂", "length_ang": 2.18, "bond_order": 0.3, "charge": -0.73, "hydrogen_bonds_accepted": 0, "angle_from_the_leaving_atom": 83}]}, {"point": "saddle 1", "what": "Between the two ends of its descents, Ti6–O5 breaks.", "unstable_mode_per_cm": "72i", "that_mode_mostly_changes": ["O5–Ti6"], "free_energy_at_25_C_kJ_per_mol": {"ωB97M-V": 37.8, "PBE0-D3(BJ)": 49.8, "r²SCAN-D4": 34.8, "LC-ωPBE-D3(BJ)": 39.2, "ωB97M-V in C-PCM": 41.3}, "energy_without_thermal_terms_by_ωB97M-V_kJ_per_mol": -41.1, "centre": "Ti6", "centre's_charge": 1.39, "centre's_neighbours": [{"atoms": "Ti6–O5", "group": "OH(Ti), which leaves", "length_ang": 2.866, "bond_order": 0.06, "charge": -0.82, "hydrogen_bonds_accepted": 1}, {"atoms": "Ti6–O3", "group": "OH₂", "length_ang": 2.197, "bond_order": 0.27, "charge": -0.72, "hydrogen_bonds_accepted": 0, "angle_from_the_leaving_atom": 62}, {"atoms": "Ti6–O7", "group": "O", "length_ang": 1.648, "bond_order": 1.92, "charge": -0.7, "hydrogen_bonds_accepted": 0, "angle_from_the_leaving_atom": 161}, {"atoms": "Ti6–O9", "group": "OH₂", "length_ang": 2.146, "bond_order": 0.31, "charge": -0.73, "hydrogen_bonds_accepted": 0, "angle_from_the_leaving_atom": 73}, {"atoms": "Ti6–O10", "group": "OH", "length_ang": 1.922, "bond_order": 0.69, "charge": -0.83, "hydrogen_bonds_accepted": 1, "angle_from_the_leaving_atom": 79}, {"atoms": "Ti6–O11", "group": "OH", "length_ang": 1.905, "bond_order": 0.73, "charge": -0.83, "hydrogen_bonds_accepted": 1, "angle_from_the_leaving_atom": 89}]}, {"point": "the products' complex", "molecules": "TiH₉O₆⁺ + TiH₃O₄⁻ + H₂O", "free_energy_at_25_C_kJ_per_mol": {"ωB97M-V": 26.8, "PBE0-D3(BJ)": 35.6, "r²SCAN-D4": 25.6, "LC-ωPBE-D3(BJ)": 26.9, "ωB97M-V in C-PCM": 32.5}, "energy_without_thermal_terms_by_ωB97M-V_kJ_per_mol": -45.5, "centre": "Ti6", "centre's_charge": 1.5, "centre's_neighbours": [{"atoms": "Ti6–O5", "group": "OH(Ti), which leaves", "length_ang": 4.23, "bond_order": 0, "charge": -0.84, "hydrogen_bonds_accepted": 1}, {"atoms": "Ti6–O3", "group": "OH₂", "length_ang": 2.189, "bond_order": 0.29, "charge": -0.73, "hydrogen_bonds_accepted": 0}, {"atoms": "Ti6–O7", "group": "OH", "length_ang": 1.83, "bond_order": 0.99, "charge": -0.77, "hydrogen_bonds_accepted": 0}, {"atoms": "Ti6–O8", "group": "OH", "length_ang": 1.823, "bond_order": 1.02, "charge": -0.76, "hydrogen_bonds_accepted": 0}, {"atoms": "Ti6–O9", "group": "OH₂", "length_ang": 2.184, "bond_order": 0.3, "charge": -0.72, "hydrogen_bonds_accepted": 0}, {"atoms": "Ti6–O10", "group": "OH", "length_ang": 1.839, "bond_order": 0.95, "charge": -0.78, "hydrogen_bonds_accepted": 0}, {"atoms": "Ti6–O13", "group": "OH₂", "length_ang": 2.157, "bond_order": 0.32, "charge": -0.74, "hydrogen_bonds_accepted": 0}]}], "barrier": {"at_25_C_kJ_per_mol": {"ωB97M-V": 42.1, "PBE0-D3(BJ)": 49.8, "r²SCAN-D4": 44.4, "LC-ωPBE-D3(BJ)": 39.2, "ωB97M-V in C-PCM": 56.1}, "range_over_the_methods_kJ_per_mol": 16.9, "that_range_as_percent_of_ωB97M-V's_barrier": 40, "by_ωB97M-V_it_runs": "from the reactants' complex to saddle 1", "its_parts_by_ωB97M-V_kJ_per_mol": {"energy_in_a_vacuum": 59.9, "the_continuum": -26.8, "zero_point_energy": 5.3, "thermal_enthalpy": -4.3, "minus_T_times_entropy": 8.0}, "the_same_rise_by_the_structures'_B3LYP-D4_kJ_per_mol": 33.8}, "rates": [{"celsius": 25, "barrier_by_ωB97M-V_kJ_per_mol": 42.1, "log10_of_the_rate_per_second_in_pure_water": {"ωB97M-V": 5.4, "PBE0-D3(BJ)": 4.1, "r²SCAN-D4": 5.0, "LC-ωPBE-D3(BJ)": 5.9, "ωB97M-V in C-PCM": 3.0}}, {"celsius": 80, "barrier_by_ωB97M-V_kJ_per_mol": 49.9, "log10_of_the_rate_per_second_in_pure_water": {"ωB97M-V": 5.5, "PBE0-D3(BJ)": 3.7, "r²SCAN-D4": 5.9, "LC-ωPBE-D3(BJ)": 5.3, "ωB97M-V in C-PCM": 4.4}}, {"celsius": 160, "barrier_by_ωB97M-V_kJ_per_mol": 67.4, "log10_of_the_rate_per_second_in_pure_water": {"ωB97M-V": 4.8, "PBE0-D3(BJ)": 3.4, "r²SCAN-D4": 5.2, "LC-ωPBE-D3(BJ)": 4.7, "ωB97M-V in C-PCM": 4.4}}], "net_reaction": {"about": "That bond's reaction with the neutral reagent, between separate molecules in the continuum with no explicit water, each at 1 mol/L but for water, which is pure. Against eight measured equilibria, ωB97M-V's net reactions are 28 kJ/mol (109%) too favourable for the four in which HF replaces a borate's OH, and 6 (47%) off on average for the rest.", "smiles": "O + [OH][Ti]([OH])([OH])[O][Ti]([OH])([OH])[OH] >> [OH][Ti]([OH])([OH])[OH] + [OH][Ti]([OH])([OH])[OH]", "free_energy_at_25_C_kJ_per_mol": {"ωB97M-V": 10.6, "PBE0-D3(BJ)": 14.3, "r²SCAN-D4": 14.1, "LC-ωPBE-D3(BJ)": 12.0, "CCSD(T)": 25.3, "ωB97M-V in C-PCM": 9.7}, "energy_without_thermal_terms_by_ωB97M-V_kJ_per_mol": 41.7}, "starts_in_the_search": 11345, "series": ["M(OH)₃–OM(OH)₃, in which what changes is the element M", "Ti(OH)₃–OTi(OH)₃ with each etchant"], "structures_ang": {"the separate cluster": ["O -1.790 0.089 1.139", "Ti -1.067 1.429 0.166", "O -0.587 2.858 1.194", "O -2.197 2.038 -1.131", "O 0.405 0.627 -0.563", "Ti 1.207 -0.985 -0.468", "O 2.856 -0.917 0.282", "O 0.030 -1.947 0.574", "O 1.415 -1.752 -2.107", "H -1.312 -0.775 1.121", "H -0.229 2.789 2.094", "H -2.827 1.477 -1.610", "H 3.134 -0.312 0.989", "H 0.258 -2.747 1.076", "H 0.703 -1.872 -2.757"], "the reactants' complex": ["O 0.884 1.282 -3.249", "Ti 0.771 0.955 -1.408", "O 0.255 2.695 -0.952", "O 2.250 0.855 -0.224", "O -0.600 0.043 -0.752", "Ti -1.069 -1.394 0.423", "O -2.709 -1.782 -0.324", "O -1.276 -2.431 1.947", "O 0.843 -0.737 1.537", "O 0.046 -2.586 -0.552", "O -1.880 0.227 1.632", "O -0.922 2.692 1.468", "O 1.580 -1.051 -2.009", "H 1.112 0.536 -3.824", "H 0.788 3.469 -1.197", "H 2.478 1.670 0.251", "H -2.930 -1.456 -1.210", "H -0.495 2.776 0.575", "H 1.465 -0.199 0.984", "H 0.384 -3.374 -0.102", "H 1.360 -1.491 1.857", "H -1.514 1.159 1.558", "H -1.957 0.036 2.579", "H -1.637 3.346 1.475", "H 2.525 -1.170 -1.830", "H 1.097 -1.743 -1.463", "H -0.849 -2.327 2.810"], "saddle 1": ["O 2.618 -2.412 1.190", "Ti 1.110 -1.433 0.746", "O 0.340 2.743 -0.521", "O 0.193 -1.656 2.381", "O 0.837 0.442 0.737", "Ti -0.893 1.168 -1.430", "O -1.751 2.077 -2.506", "O 2.313 -0.785 -0.959", "O -1.954 1.592 0.386", "O 0.691 0.628 -2.375", "O -1.701 -0.554 -1.335", "O -2.192 -0.334 2.177", "O -0.049 -2.323 -0.307", "H 3.505 -2.149 0.900", "H 0.916 2.176 0.041", "H 0.627 -1.394 3.208", "H -1.350 -0.853 2.271", "H 2.676 -1.511 -1.488", "H -1.709 2.392 0.876", "H 1.000 1.135 -3.140", "H -0.750 -1.744 -0.742", "H 0.929 3.195 -1.147", "H -2.521 -0.760 -1.806", "H -2.856 -0.981 1.893", "H -2.042 0.852 1.062", "H 0.267 0.711 1.475", "H 1.747 -0.221 -1.587"], "the products' complex": ["O -1.593 1.717 -3.614", "Ti -1.283 0.923 -2.188", "O 0.752 -1.503 -0.113", "O -2.864 0.203 -1.453", "O -0.047 -0.489 -2.406", "Ti 1.543 -0.262 1.507", "O 3.205 -0.940 1.155", "O 2.012 1.040 2.694", "O 1.883 1.072 -0.188", "O 0.817 -1.520 2.635", "O -0.473 2.092 -0.901", "O -2.495 -0.954 0.948", "O -0.409 0.651 1.391", "H 0.502 -1.107 -1.003", "H 0.001 -2.059 0.145", "H -3.741 0.315 -1.848", "H 3.390 -1.701 0.583", "H 1.391 1.614 3.169", "H 1.073 1.526 -0.556", "H 0.739 -2.459 2.402", "H -1.159 -0.001 1.279", "H 2.328 0.653 -0.941", "H -0.491 3.057 -0.992", "H -2.274 -1.888 0.812", "H -2.712 -0.601 0.044", "H -0.531 1.309 0.662", "H 0.434 -0.689 -3.222"]}, "run_times": ["search by a learned potential (OrbMol-v2) plus a model of solvation (27 atoms): 732 s on 32 vCPUs (AMD EPYC).", "convergence of saddles, with the descents to their ends, by B3LYP-D4 in C-PCM water, in PySCF, 3 runs (27 atoms): 841 to 961 s each on 16 vCPUs (AMD EPYC, Intel Xeon).", "relaxation of the lowest candidates by B3LYP-D4 in C-PCM water, in PySCF, 4 runs (27 atoms): 353 to 672 s each on 16 vCPUs (AMD EPYC).", "search by a learned potential (OrbMol-v2) plus a model of solvation, 5 runs (12 to 27 atoms): 144 to 694 s each on 16 vCPUs (AMD EPYC, Intel Xeon).", "vibrations by B3LYP-D4 in C-PCM water, in PySCF, 3 runs (27 atoms): 689 to 1,046 s each on 32 vCPUs (AMD EPYC, Intel Xeon).", "def2-TZVPD single points in PySCF, in four functionals in SMD water, and in ωB97M-V also in C-PCM and a vacuum, 7 runs (27 atoms): 698 to 1,221 s each on 8 vCPUs (AMD EPYC, Intel Xeon).", "relaxation of the lowest candidates by B3LYP-D4 in C-PCM water, in PySCF (15 atoms): 377 s on 8 vCPUs (Intel Xeon).", "vibrations by B3LYP-D4 in C-PCM water, in PySCF (15 atoms): 313 s on 16 vCPUs (AMD EPYC).", "relaxation of the lowest candidates by B3LYP-D4 in C-PCM water, in PySCF, 3 runs (3 to 12 atoms): 17 to 163 s each on 4 vCPUs (AMD EPYC).", "vibrations by B3LYP-D4 in C-PCM water, in PySCF, 3 runs (3 to 12 atoms): 7 to 235 s each on 4 vCPUs (AMD EPYC, Intel Xeon).", "search by a learned potential (OrbMol-v2) plus a model of solvation, 2 runs (3 to 9 atoms): 10 to 205 s each on 4 vCPUs (AMD EPYC, Intel Xeon).", "def2-TZVPD single points in PySCF, in four functionals in SMD water, and in ωB97M-V also in C-PCM and a vacuum, 4 runs (3 to 15 atoms): 18 to 500 s each on 4 vCPUs (AMD EPYC)."]}